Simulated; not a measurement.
{"molecule": "InMe2(NCO)", "what": "The cross section and rate for the ionisation of (isocyanato)dimethylindium by electrons, with its polarisability, in the gas", "formula": "C3H6InNO", "ligands": {"Me": "methyl", "NCO": "isocyanato"}, "about": "Each species is calculated as one molecule in vacuum, in its lowest form found. Molecules are chosen to fill series, and some have never been made.", "series": ["The ions of MMe2(NCO), in the gas", "The ions of InMe2X, in the gas", "The ions of InMeₙ(NCO), in the gas", "The ions of InMe₃₋ₙ(NCO)ₙ, in the gas"], "method": {"structure": "The lowest form found of the neutral, a singlet, from starts that the learned potential OrbMol-v2 proposed. It was relaxed in ωB97X-D3(BJ), in PySCF.", "cross_section": "The binary-encounter-Bethe (BEB) model of Kim and Rudd (Phys. Rev. A 50, 3954), a formula with no fitted constant, on the binding and kinetic energies of Hartree–Fock orbitals from PySCF 2.15.1. Those are in def2-TZVP. The level with the largest share (89%) of the orbital that ωB97X-D3(BJ)'s ion lacks is moved to ωB97M-V's vertical ionisation energy, as is any that lies above that, and the others keep Hartree–Fock's energies, which are often too deep. The rates depend strongly on those levels, so they're rougher than the peak. It's the total over all the ions that a collision gives, but leaves out excitation followed by autoionisation. Orbitals of like energies are listed together. Atoms beyond Ne have that basis uncontracted, and SBKJC core potentials, after Huo and Kim (Chem. Phys. Lett. 319, 576). Ionisation from those cores is left out.", "on_G₀W₀'s_levels": "The same sum, on ωB97X-D3(BJ)'s orbitals in that basis, with their binding energies from PySCF's G₀W₀ (density-fitted, by analytic continuation), and with no level moved. Each estimates a band of the photoelectron spectrum, without spin–orbit coupling, though beyond about 20 eV a real band often breaks up into satellites. Levels that DFT puts deeper than 40 eV only keep DFT's energies, and are marked so. A level's make-up is Löwdin's, in the free atoms' orbitals.", "dipole_and_polarisability": "ωB97M-V without its VV10 term, in PySCF, with all electrons in x2c-TZVPPall and diffuse functions. The polarisability is the electronic part alone, from the dipole in small static fields."}, "checks_against_measurements": ["On 13 measured peak cross sections of main-group molecules (etchants, CO2 and halides of Si, Ga, Ge and Sn), BEB on Hartree–Fock's levels is off by a mean of 1.54 Å² (20.6%), and it misses the limits that were set beforehand (20% in values, 50% in their differences, and 85% of those with the right sign). Its mean signed error is -9.8%, and its largest is 3.71 Å². Its differences between related molecules are 38% off, and 10 of the 11 that are clearly not zero have the right sign. On those 13, BEB on G₀W₀'s levels is off by 22.7%, and misses the limits too. On 7 more (alcohols, oxides of nitrogen and C2H2), which are too few to judge, the two are off by 12.5% and 20.6%, or 16.1% and 19.5% with a rough value for SiMe4.", "The rates, and the cross sections away from the peak, aren't checked.", "On 240 measured photoelectron bands up to 20 eV, of 50 small closed-shell molecules with no metal (matched in order), G₀W₀ is off by a mean of 0.24 eV (1.6%) and at most 1.0 eV, which passes the limit of 3% that was set beforehand. On 58 measured first bands of closed shells, many with heavy atoms, G₀W₀ is off by a mean of 0.15 eV (1.3%) and at most 0.5 eV, which passes the limit of 3% that was set beforehand. Radicals' aren't checked.", "On 16 measured polarisabilities (of hydrides, halides, three metallocenes and OsO4), ωB97M-V is off by a mean of 0.31 Å³ (3.6%), which passes the limit of 6% that was set beforehand, as do its trends. It had no case like this one, so this counts as unchecked."], "vertical_ionisation_energy_eV": {"ωB97M-V": 9.71, "PBE0-D3(BJ)": 9.35, "r²SCAN-D4": 9.1, "B2GP-PLYP-D3(BJ)": 9.78, "CCSD(T)": 9.75}, "Hartree–Fock_orbitals_[binding_eV,kinetic_eV,electrons]": [[10.4, 38.5, 2, "moved to the ionisation energy"], [11.1, 49.1, 2], [11.3, 41.6, 2], [12.9, 34.5, 2], [15.3, 26.2, 8], [16.4, 46.7, 4], [17.5, 49.7, 2], [19.1, 67.7, 2], [25.2, 41.4, 4], [28.3, 117.5, 10], [32.7, 60.2, 2], [38.6, 74.5, 2], [97.6, 89.6, 6], [144.9, 59.7, 2], [306.6, 435.9, 6], [422.8, 601.9, 2], [559.6, 794.4, 2]], "BEB_cross_section_Å²": {"10 eV": 0.0359, "12 eV": 0.421, "15 eV": 1.43, "20 eV": 4.16, "30 eV": 8.38, "50 eV": 12.4, "70 eV": 13.5, "100 eV": 13.5, "200 eV": 11.3, "500 eV": 6.91, "1000 eV": 4.28}, "its_peak": {"eV": 83, "Å²": 13.7}, "BEB_rate_coefficient_for_Maxwellian_electrons_m³_per_s": {"kT = 2 eV": {"value": 2.5e-16, "with_the_methods'_highest_and_lowest_ionisation_energies": [2.4e-16, 3.1e-16]}, "kT = 3 eV": {"value": 2.1e-15, "with_the_methods'_highest_and_lowest_ionisation_energies": [2.1e-15, 2.4e-15]}, "kT = 5 eV": {"value": 1.5e-14, "with_the_methods'_highest_and_lowest_ionisation_energies": [1.5e-14, 1.6e-14]}, "kT = 10 eV": {"value": 8.4e-14, "with_the_methods'_highest_and_lowest_ionisation_energies": [8.4e-14, 8.7e-14]}}, "on_G₀W₀'s_levels": {"G₀W₀_levels_[binding_eV,kinetic_eV,electrons,make-up]": [[9.9, 47.5, 2, "35% N 2p, 34% C 2p"], [10.3, 52.5, 2, "56% N 2p, 39% O 2p"], [10.6, 38.2, 2, "51% C 2p"], [12.1, 39.0, 2, "44% C 2p"], [14.4, 26.9, 8, "58% C 2p, 36% H 1s"], [14.8, 46.0, 4, "40% O 2p, 37% C 2p"], [15.7, 54.3, 2, "38% O 2p, 23% N 2p"], [16.7, 60.9, 2, "33% O 2p, 21% N 2p"], [22.2, 43.2, 2, "46% C 2s, 36% H 1s"], [22.2, 48.1, 2, "42% C 2s, 34% H 1s"], [24.8, 114.4, 10, "93% In 4d"], [27.6, 61.8, 2, "44% N 2s, 26% C 2p"], [32.7, 75.7, 2, "56% O 2s"], [85.4, 89.8, 6, "100% In 4p", "DFT's"], [128.5, 60.5, 2, "99% In 4s", "DFT's"], [280.4, 435.4, 6, "99% C 1s", "DFT's"], [391.5, 601.3, 2, "100% N 1s", "DFT's"], [523.1, 793.7, 2, "100% O 1s", "DFT's"]], "BEB_cross_section_Å²": {"10 eV": 0.0139, "12 eV": 0.532, "15 eV": 1.78, "20 eV": 5.06, "30 eV": 9.82, "50 eV": 14.1, "70 eV": 15.3, "100 eV": 15.2, "200 eV": 12.6, "500 eV": 7.67, "1000 eV": 4.74}, "its_peak": {"eV": 81, "Å²": 15.4}, "BEB_rate_coefficient_for_Maxwellian_electrons_m³_per_s": {"kT = 2 eV": 3.1e-16, "kT = 3 eV": 2.6e-15, "kT = 5 eV": 1.8e-14, "kT = 10 eV": 9.9e-14}, "agreement": "Its first level, at 9.86 eV, is 2% above ωB97M-V's vertical ionisation energy. Its peak is 13% above that on Hartree–Fock's levels, and its rate at kT = 3 eV is 23% above theirs."}, "in_ωB97M-V": {"dipole_moment_D": 4.97, "mean_polarisability_Å³": 12.2}, "atoms_in_ωB97X-D3(BJ)_Å": "In 0.000 0.000 0.000; C 0.559 -0.508 -1.984; H -0.005 -1.355 -2.375; H 1.624 -0.749 -2.001; H 0.402 0.358 -2.628; C -1.306 -0.649 1.548; H -1.965 0.175 1.828; H -1.911 -1.505 1.249; H -0.714 -0.919 2.424; O 1.339 3.169 2.417; C 1.195 2.406 1.533; N 1.085 1.656 0.605", "run_times": ["ωB97X-D3(BJ) relaxations of a neutral species, with its vibrations, and its single points in four functionals and with spin–orbit coupling, and its ions at that structure, its Hartree–Fock orbitals and its dipole in small fields, in PySCF (12 atoms): 500 s on 8 vCPUs (AMD EPYC).", "ωB97X-D3(BJ) single points of a neutral and its cation, with the neutral's Hartree–Fock orbitals and G0W0 levels, in PySCF (12 atoms): 50 s on 4 vCPUs (AMD EPYC)."]}